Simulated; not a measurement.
{"series": "A film of polar (Pca2₁) HfO₂ (001), 8 cation planes thick, at the polar bulk's lattice, between two like electrodes, with 1/2 O added and 1/2 H added for each outermost cation at the top face", "what_changes": "both electrodes", "about": "These values are gathered from the members' own records, and the series may have further members that aren't given here. A pair of members is compared in the methods that have both. The methods disagree on it if two put it in opposite orders, each by more than any stated margin, and it's otherwise too close to tell if one is within that margin. Signs are counted likewise. A percentage is null where the mean size is within the margin. Agreement between methods doesn't show that they're right.", "quantities": [{"quantity": "the electron barrier at the top electrode, with the polarisation pointing towards it, with HSE06's band edges, in eV", "methods_and_checks": ["Each is a shorted, periodic stack at 0 K, relaxed in r²SCAN+rVV10 in VASP from one domain, with interfaces that the learned potential PET-MAD proposed. The other methods are single points on that structure. The electrodes are strained onto the film, by amounts and in cells that can differ between members. An alloy is one ordered arrangement. A stack with an electrode of pure Fe, Co or Ni has collinear spin, and any other has no spin, even if it's magnetic. A barrier is the distance from the Fermi level to the film's band edge, extrapolated to its outermost cations along the straight line of the electrostatic potential at its middle's atoms, whose slope is the field. In a polar (001) fluorite that line is fitted with a tail from each face, which falls to 31% a plane, so its field is the one that the middle would have without the faces' distortions. The values with HSE06's edges are r²SCAN+rVV10's, moved by HSE06's shift of the edge in the film's bulk, so for one bulk their changes are r²SCAN+rVV10's own. These ideal interfaces miss our marks against measured ones, which are rough, oxidised and full of defects. Our 52 barriers with HSE06's edges are a mean of 0.6 eV (28%) off, counting three that we couldn't calculate as wholly wrong, and their changes between electrodes 0.47 eV (94%), with 71% of signs right. In GaN the Fermi level always came out too near the valence band, by up to 1.2 eV. In our own tests, HSE06 in the whole stack differed from its edges alone by a mean of 0.15 eV, and by up to 0.7 (25%). An electrode twice as thick moved two stacks' barriers by up to 0.07 eV (3%), and Quantum ESPRESSO matched VASP's PBEsol barriers to a mean of 0.01 eV (under 1%). Faces of nearly the same energy can have very different barriers, and the search can miss a lower one. Between HfO₂, Hf₀.₅Zr₀.₅O₂ and ZrO₂ on one electrode, beyond the usual shift between those films, 30% of the barriers differed by over 0.25 eV (14% of their mean), and the worst by 2.5 eV, which can reverse the change on switching. So such a difference may come from the face that was found, and not from the film or electrode."], "members": [{"member": "Mo(110)", "note": "Its cell has 79 Å², with an electrode strained by up to 2%. It has doubts on the k-mesh.", "HSE06's edges on r²SCAN+rVV10's line-up": 2.15}, {"member": "Ti-ended TiN(111)", "note": "Its cell has 79 Å², with an electrode strained by up to 1%.", "HSE06's edges on r²SCAN+rVV10's line-up": 1.55}, {"member": "W(110)", "note": "Its cell has 79 Å², with an electrode strained by up to 2%. It has doubts on the k-mesh.", "HSE06's edges on r²SCAN+rVV10's line-up": 2.5}]}, {"quantity": "the electron barrier at the top electrode, with the polarisation pointing towards it, in eV", "methods_and_checks": ["Each is a shorted, periodic stack at 0 K, relaxed in r²SCAN+rVV10 in VASP from one domain, with interfaces that the learned potential PET-MAD proposed. The other methods are single points on that structure. The electrodes are strained onto the film, by amounts and in cells that can differ between members. An alloy is one ordered arrangement. A stack with an electrode of pure Fe, Co or Ni has collinear spin, and any other has no spin, even if it's magnetic. A barrier is the distance from the Fermi level to the film's band edge, extrapolated to its outermost cations along the straight line of the electrostatic potential at its middle's atoms, whose slope is the field. In a polar (001) fluorite that line is fitted with a tail from each face, which falls to 31% a plane, so its field is the one that the middle would have without the faces' distortions. These ideal interfaces miss our marks against measured ones, which are rough, oxidised and full of defects. Our 52 barriers with HSE06's edges are a mean of 0.6 eV (28%) off, counting three that we couldn't calculate as wholly wrong, and their changes between electrodes 0.47 eV (94%), with 71% of signs right. In GaN the Fermi level always came out too near the valence band, by up to 1.2 eV. In our own tests, HSE06 in the whole stack differed from its edges alone by a mean of 0.15 eV, and by up to 0.7 (25%). An electrode twice as thick moved two stacks' barriers by up to 0.07 eV (3%), and Quantum ESPRESSO matched VASP's PBEsol barriers to a mean of 0.01 eV (under 1%). Faces of nearly the same energy can have very different barriers, and the search can miss a lower one. Between HfO₂, Hf₀.₅Zr₀.₅O₂ and ZrO₂ on one electrode, beyond the usual shift between those films, 30% of the barriers differed by over 0.25 eV (14% of their mean), and the worst by 2.5 eV, which can reverse the change on switching. So such a difference may come from the face that was found, and not from the film or electrode."], "members": [{"member": "Mo(110)", "note": "Its cell has 79 Å², with an electrode strained by up to 2%. It has doubts on the k-mesh.", "r²SCAN+rVV10": 1.73, "PBEsol": 1.49, "LDA": 1.42, "RPBE": 1.61, "TASK": 2.17}, {"member": "Ti-ended TiN(111)", "note": "Its cell has 79 Å², with an electrode strained by up to 1%.", "r²SCAN+rVV10": 1.13, "PBEsol": 1.02, "LDA": 0.98, "RPBE": 1.09, "TASK": 1.46}, {"member": "W(110)", "note": "Its cell has 79 Å², with an electrode strained by up to 2%. It has doubts on the k-mesh.", "r²SCAN+rVV10": 2.07, "PBEsol": 1.8, "LDA": 1.73, "RPBE": 1.93, "TASK": 2.56}], "agreement": {"margin": 0.05, "all methods": {"on_each_member's_sign": {"agree": 3, "disagree": 0}, "on_each_pair's_order": {"agree": 3, "disagree": 0}}, "PBEsol against r²SCAN+rVV10": {"on_each_member's_sign": {"agree": 3, "disagree": 0}, "on_each_pair's_order": {"agree": 3, "disagree": 0}, "mean_difference": -0.207, "mean_absolute_difference_as_percent_of_the_mean_size": 12.6, "mean_absolute_difference_in_changes_between_members_as_percent_of_their_mean_size": 17.0}, "LDA against r²SCAN+rVV10": {"on_each_member's_sign": {"agree": 3, "disagree": 0}, "on_each_pair's_order": {"agree": 3, "disagree": 0}, "mean_difference": -0.267, "mean_absolute_difference_as_percent_of_the_mean_size": 16.2, "mean_absolute_difference_in_changes_between_members_as_percent_of_their_mean_size": 20.2}, "RPBE against r²SCAN+rVV10": {"on_each_member's_sign": {"agree": 3, "disagree": 0}, "on_each_pair's_order": {"agree": 3, "disagree": 0}, "mean_difference": -0.1, "mean_absolute_difference_as_percent_of_the_mean_size": 6.1, "mean_absolute_difference_in_changes_between_members_as_percent_of_their_mean_size": 10.6}, "TASK against r²SCAN+rVV10": {"on_each_member's_sign": {"agree": 3, "disagree": 0}, "on_each_pair's_order": {"agree": 3, "disagree": 0}, "mean_difference": 0.42, "mean_absolute_difference_as_percent_of_the_mean_size": 25.6, "mean_absolute_difference_in_changes_between_members_as_percent_of_their_mean_size": 17.0}}}, {"quantity": "the electron barrier at the top electrode, with the polarisation pointing away from it, with HSE06's band edges, in eV", "methods_and_checks": ["Each is a shorted, periodic stack at 0 K, relaxed in r²SCAN+rVV10 in VASP from one domain, with interfaces that the learned potential PET-MAD proposed. The other methods are single points on that structure. The electrodes are strained onto the film, by amounts and in cells that can differ between members. An alloy is one ordered arrangement. A stack with an electrode of pure Fe, Co or Ni has collinear spin, and any other has no spin, even if it's magnetic. A barrier is the distance from the Fermi level to the film's band edge, extrapolated to its outermost cations along the straight line of the electrostatic potential at its middle's atoms, whose slope is the field. In a polar (001) fluorite that line is fitted with a tail from each face, which falls to 31% a plane, so its field is the one that the middle would have without the faces' distortions. The values with HSE06's edges are r²SCAN+rVV10's, moved by HSE06's shift of the edge in the film's bulk, so for one bulk their changes are r²SCAN+rVV10's own. These ideal interfaces miss our marks against measured ones, which are rough, oxidised and full of defects. Our 52 barriers with HSE06's edges are a mean of 0.6 eV (28%) off, counting three that we couldn't calculate as wholly wrong, and their changes between electrodes 0.47 eV (94%), with 71% of signs right. In GaN the Fermi level always came out too near the valence band, by up to 1.2 eV. In our own tests, HSE06 in the whole stack differed from its edges alone by a mean of 0.15 eV, and by up to 0.7 (25%). An electrode twice as thick moved two stacks' barriers by up to 0.07 eV (3%), and Quantum ESPRESSO matched VASP's PBEsol barriers to a mean of 0.01 eV (under 1%). Faces of nearly the same energy can have very different barriers, and the search can miss a lower one. Between HfO₂, Hf₀.₅Zr₀.₅O₂ and ZrO₂ on one electrode, beyond the usual shift between those films, 30% of the barriers differed by over 0.25 eV (14% of their mean), and the worst by 2.5 eV, which can reverse the change on switching. So such a difference may come from the face that was found, and not from the film or electrode."], "members": [{"member": "Mo(110)", "note": "Its cell has 79 Å², with an electrode strained by up to 2%. It has doubts on the k-mesh.", "HSE06's edges on r²SCAN+rVV10's line-up": 2.39}, {"member": "Ti-ended TiN(111)", "note": "Its cell has 79 Å², with an electrode strained by up to 1%.", "HSE06's edges on r²SCAN+rVV10's line-up": 1.53}, {"member": "W(110)", "note": "Its cell has 79 Å², with an electrode strained by up to 2%. It has doubts on the k-mesh.", "HSE06's edges on r²SCAN+rVV10's line-up": 2.48}]}, {"quantity": "the electron barrier at the top electrode, with the polarisation pointing away from it, in eV", "methods_and_checks": ["Each is a shorted, periodic stack at 0 K, relaxed in r²SCAN+rVV10 in VASP from one domain, with interfaces that the learned potential PET-MAD proposed. The other methods are single points on that structure. The electrodes are strained onto the film, by amounts and in cells that can differ between members. An alloy is one ordered arrangement. A stack with an electrode of pure Fe, Co or Ni has collinear spin, and any other has no spin, even if it's magnetic. A barrier is the distance from the Fermi level to the film's band edge, extrapolated to its outermost cations along the straight line of the electrostatic potential at its middle's atoms, whose slope is the field. In a polar (001) fluorite that line is fitted with a tail from each face, which falls to 31% a plane, so its field is the one that the middle would have without the faces' distortions. These ideal interfaces miss our marks against measured ones, which are rough, oxidised and full of defects. Our 52 barriers with HSE06's edges are a mean of 0.6 eV (28%) off, counting three that we couldn't calculate as wholly wrong, and their changes between electrodes 0.47 eV (94%), with 71% of signs right. In GaN the Fermi level always came out too near the valence band, by up to 1.2 eV. In our own tests, HSE06 in the whole stack differed from its edges alone by a mean of 0.15 eV, and by up to 0.7 (25%). An electrode twice as thick moved two stacks' barriers by up to 0.07 eV (3%), and Quantum ESPRESSO matched VASP's PBEsol barriers to a mean of 0.01 eV (under 1%). Faces of nearly the same energy can have very different barriers, and the search can miss a lower one. Between HfO₂, Hf₀.₅Zr₀.₅O₂ and ZrO₂ on one electrode, beyond the usual shift between those films, 30% of the barriers differed by over 0.25 eV (14% of their mean), and the worst by 2.5 eV, which can reverse the change on switching. So such a difference may come from the face that was found, and not from the film or electrode."], "members": [{"member": "Mo(110)", "note": "Its cell has 79 Å², with an electrode strained by up to 2%. It has doubts on the k-mesh.", "r²SCAN+rVV10": 1.96, "PBEsol": 1.63, "LDA": 1.56, "RPBE": 1.79, "TASK": 2.47}, {"member": "Ti-ended TiN(111)", "note": "Its cell has 79 Å², with an electrode strained by up to 1%.", "r²SCAN+rVV10": 1.1, "PBEsol": 0.94, "LDA": 0.89, "RPBE": 1.04, "TASK": 1.5}, {"member": "W(110)", "note": "Its cell has 79 Å², with an electrode strained by up to 2%. It has doubts on the k-mesh.", "r²SCAN+rVV10": 2.06, "PBEsol": 1.74, "LDA": 1.66, "RPBE": 1.88, "TASK": 2.59}], "agreement": {"margin": 0.05, "all methods": {"on_each_member's_sign": {"agree": 3, "disagree": 0}, "on_each_pair's_order": {"agree": 3, "disagree": 0}}, "PBEsol against r²SCAN+rVV10": {"on_each_member's_sign": {"agree": 3, "disagree": 0}, "on_each_pair's_order": {"agree": 3, "disagree": 0}, "mean_difference": -0.27, "mean_absolute_difference_as_percent_of_the_mean_size": 15.8, "mean_absolute_difference_in_changes_between_members_as_percent_of_their_mean_size": 17.7}, "LDA against r²SCAN+rVV10": {"on_each_member's_sign": {"agree": 3, "disagree": 0}, "on_each_pair's_order": {"agree": 3, "disagree": 0}, "mean_difference": -0.337, "mean_absolute_difference_as_percent_of_the_mean_size": 19.7, "mean_absolute_difference_in_changes_between_members_as_percent_of_their_mean_size": 19.8}, "RPBE against r²SCAN+rVV10": {"on_each_member's_sign": {"agree": 3, "disagree": 0}, "on_each_pair's_order": {"agree": 3, "disagree": 0}, "mean_difference": -0.137, "mean_absolute_difference_as_percent_of_the_mean_size": 8.0, "mean_absolute_difference_in_changes_between_members_as_percent_of_their_mean_size": 12.5}, "TASK against r²SCAN+rVV10": {"on_each_member's_sign": {"agree": 3, "disagree": 0}, "on_each_pair's_order": {"agree": 3, "disagree": 0}, "mean_difference": 0.48, "mean_absolute_difference_as_percent_of_the_mean_size": 28.1, "mean_absolute_difference_in_changes_between_members_as_percent_of_their_mean_size": 13.5}}}, {"quantity": "the upward polarisation in the film's middle, as a share of the bulk's at the same strain, after relaxing from the upward state", "methods_and_checks": ["Each is a shorted, periodic stack at 0 K, relaxed in r²SCAN+rVV10 in VASP from one domain, with interfaces that the learned potential PET-MAD proposed. The other methods are single points on that structure. The electrodes are strained onto the film, by amounts and in cells that can differ between members. An alloy is one ordered arrangement. A stack with an electrode of pure Fe, Co or Ni has collinear spin, and any other has no spin, even if it's magnetic. The barriers' changes on switching also miss our mark. Eight are a mean of 0.7 eV (130%) from measured ones, which is worse than guessing no change. SrRuO₃'s screening length on BaTiO₃ is 2.1 and 3.4 times two measured ones. An electrode twice as thick moved two stacks' changes by 0.05 eV (14 and 10%). Faces of nearly the same energy can have very different barriers, and the search can miss a lower one. Between HfO₂, Hf₀.₅Zr₀.₅O₂ and ZrO₂ on one electrode, beyond the usual shift between those films, 30% of the barriers differed by over 0.25 eV (14% of their mean), and the worst by 2.5 eV, which can reverse the change on switching. So such a difference may come from the face that was found, and not from the film or electrode."], "members": [{"member": "Mo(110)", "note": "Its cell has 79 Å², with an electrode strained by up to 2%. It has doubts on the k-mesh.", "r²SCAN+rVV10": 0.97}, {"member": "Ti-ended TiN(111)", "note": "Its cell has 79 Å², with an electrode strained by up to 1%.", "r²SCAN+rVV10": 0.99}, {"member": "W(110)", "note": "Its cell has 79 Å², with an electrode strained by up to 2%. It has doubts on the k-mesh.", "r²SCAN+rVV10": 1.03}]}, {"quantity": "the downward polarisation in the film's middle, as a share of the bulk's at the same strain, after relaxing from the downward state", "methods_and_checks": ["Each is a shorted, periodic stack at 0 K, relaxed in r²SCAN+rVV10 in VASP from one domain, with interfaces that the learned potential PET-MAD proposed. The other methods are single points on that structure. The electrodes are strained onto the film, by amounts and in cells that can differ between members. An alloy is one ordered arrangement. A stack with an electrode of pure Fe, Co or Ni has collinear spin, and any other has no spin, even if it's magnetic. The barriers' changes on switching also miss our mark. Eight are a mean of 0.7 eV (130%) from measured ones, which is worse than guessing no change. SrRuO₃'s screening length on BaTiO₃ is 2.1 and 3.4 times two measured ones. An electrode twice as thick moved two stacks' changes by 0.05 eV (14 and 10%). Faces of nearly the same energy can have very different barriers, and the search can miss a lower one. Between HfO₂, Hf₀.₅Zr₀.₅O₂ and ZrO₂ on one electrode, beyond the usual shift between those films, 30% of the barriers differed by over 0.25 eV (14% of their mean), and the worst by 2.5 eV, which can reverse the change on switching. So such a difference may come from the face that was found, and not from the film or electrode."], "members": [{"member": "Mo(110)", "note": "Its cell has 79 Å², with an electrode strained by up to 2%. It has doubts on the k-mesh.", "r²SCAN+rVV10": 1.04}, {"member": "Ti-ended TiN(111)", "note": "Its cell has 79 Å², with an electrode strained by up to 1%.", "r²SCAN+rVV10": 1.01}, {"member": "W(110)", "note": "Its cell has 79 Å², with an electrode strained by up to 2%. It has doubts on the k-mesh.", "r²SCAN+rVV10": 1.04}]}, {"quantity": "the top electrode's electron barrier with the polarisation pointing away from it, less that with it pointing towards it, in eV", "methods_and_checks": ["Each is a shorted, periodic stack at 0 K, relaxed in r²SCAN+rVV10 in VASP from one domain, with interfaces that the learned potential PET-MAD proposed. The other methods are single points on that structure. The electrodes are strained onto the film, by amounts and in cells that can differ between members. An alloy is one ordered arrangement. A stack with an electrode of pure Fe, Co or Ni has collinear spin, and any other has no spin, even if it's magnetic. A barrier is the distance from the Fermi level to the film's band edge, extrapolated to its outermost cations along the straight line of the electrostatic potential at its middle's atoms, whose slope is the field. In a polar (001) fluorite that line is fitted with a tail from each face, which falls to 31% a plane, so its field is the one that the middle would have without the faces' distortions. A cubic electrode on a perovskite starts from one registry in both polarities, and otherwise each polarity has its own lowest interfaces. A change in their bonding can outweigh the imperfect screening, and reverse the sign. The barriers' changes on switching also miss our mark. Eight are a mean of 0.7 eV (130%) from measured ones, which is worse than guessing no change. SrRuO₃'s screening length on BaTiO₃ is 2.1 and 3.4 times two measured ones. An electrode twice as thick moved two stacks' changes by 0.05 eV (14 and 10%). Faces of nearly the same energy can have very different barriers, and the search can miss a lower one. Between HfO₂, Hf₀.₅Zr₀.₅O₂ and ZrO₂ on one electrode, beyond the usual shift between those films, 30% of the barriers differed by over 0.25 eV (14% of their mean), and the worst by 2.5 eV, which can reverse the change on switching. So such a difference may come from the face that was found, and not from the film or electrode."], "members": [{"member": "Mo(110)", "note": "Its cell has 79 Å², with an electrode strained by up to 2%. It has doubts on the k-mesh.", "r²SCAN+rVV10": 0.24, "PBEsol": 0.15, "LDA": 0.14, "RPBE": 0.18, "TASK": 0.31}, {"member": "Ti-ended TiN(111)", "note": "Its cell has 79 Å², with an electrode strained by up to 1%.", "r²SCAN+rVV10": -0.03, "PBEsol": -0.07, "LDA": -0.09, "RPBE": -0.05, "TASK": 0.04}, {"member": "W(110)", "note": "Its cell has 79 Å², with an electrode strained by up to 2%. It has doubts on the k-mesh.", "r²SCAN+rVV10": -0.01, "PBEsol": -0.06, "LDA": -0.07, "RPBE": -0.05, "TASK": 0.03}], "agreement": {"margin": 0.05, "all methods": {"on_each_member's_sign": {"agree": 1, "disagree": 0, "too_close_to_tell": 2}, "on_each_pair's_order": {"agree": 2, "disagree": 0, "too_close_to_tell": 1}}, "PBEsol against r²SCAN+rVV10": {"on_each_member's_sign": {"agree": 1, "disagree": 0, "too_close_to_tell": 2}, "on_each_pair's_order": {"agree": 2, "disagree": 0, "too_close_to_tell": 1}, "mean_difference": -0.06, "mean_absolute_difference_as_percent_of_the_mean_size": 64.3, "mean_absolute_difference_in_changes_between_members_as_percent_of_their_mean_size": 18.5}, "LDA against r²SCAN+rVV10": {"on_each_member's_sign": {"agree": 1, "disagree": 0, "too_close_to_tell": 2}, "on_each_pair's_order": {"agree": 2, "disagree": 0, "too_close_to_tell": 1}, "mean_difference": -0.0733, "mean_absolute_difference_as_percent_of_the_mean_size": 78.6, "mean_absolute_difference_in_changes_between_members_as_percent_of_their_mean_size": 14.8}, "RPBE against r²SCAN+rVV10": {"on_each_member's_sign": {"agree": 1, "disagree": 0, "too_close_to_tell": 2}, "on_each_pair's_order": {"agree": 2, "disagree": 0, "too_close_to_tell": 1}, "mean_difference": -0.04, "mean_absolute_difference_as_percent_of_the_mean_size": 42.9, "mean_absolute_difference_in_changes_between_members_as_percent_of_their_mean_size": 14.8}, "TASK against r²SCAN+rVV10": {"on_each_member's_sign": {"agree": 1, "disagree": 0, "too_close_to_tell": 2}, "on_each_pair's_order": {"agree": 2, "disagree": 0, "too_close_to_tell": 1}, "mean_difference": 0.06, "mean_absolute_difference_as_percent_of_the_mean_size": 64.3, "mean_absolute_difference_in_changes_between_members_as_percent_of_their_mean_size": 11.1}}}, {"quantity": "the top electrode's effective screening length, in Å", "methods_and_checks": ["Each is a shorted, periodic stack at 0 K, relaxed in r²SCAN+rVV10 in VASP from one domain, with interfaces that the learned potential PET-MAD proposed. The other methods are single points on that structure. The electrodes are strained onto the film, by amounts and in cells that can differ between members. An alloy is one ordered arrangement. A stack with an electrode of pure Fe, Co or Ni has collinear spin, and any other has no spin, even if it's magnetic. A barrier is the distance from the Fermi level to the film's band edge, extrapolated to its outermost cations along the straight line of the electrostatic potential at its middle's atoms, whose slope is the field. In a polar (001) fluorite that line is fitted with a tail from each face, which falls to 31% a plane, so its field is the one that the middle would have without the faces' distortions. The effective screening length is ε₀ times the barrier's change on switching, over the displacement field's. A cubic electrode on a perovskite starts from one registry in both polarities, and otherwise each polarity has its own lowest interfaces. A change in their bonding can outweigh the imperfect screening, and reverse the sign. The barriers' changes on switching also miss our mark. Eight are a mean of 0.7 eV (130%) from measured ones, which is worse than guessing no change. SrRuO₃'s screening length on BaTiO₃ is 2.1 and 3.4 times two measured ones. An electrode twice as thick moved two stacks' changes by 0.05 eV (14 and 10%). Faces of nearly the same energy can have very different barriers, and the search can miss a lower one. Between HfO₂, Hf₀.₅Zr₀.₅O₂ and ZrO₂ on one electrode, beyond the usual shift between those films, 30% of the barriers differed by over 0.25 eV (14% of their mean), and the worst by 2.5 eV, which can reverse the change on switching. So such a difference may come from the face that was found, and not from the film or electrode."], "members": [{"member": "Mo(110)", "note": "Its cell has 79 Å², with an electrode strained by up to 2%. It has doubts on the k-mesh.", "r²SCAN+rVV10": 0.019}, {"member": "Ti-ended TiN(111)", "note": "Its cell has 79 Å², with an electrode strained by up to 1%.", "r²SCAN+rVV10": -0.002}, {"member": "W(110)", "note": "Its cell has 79 Å², with an electrode strained by up to 2%. It has doubts on the k-mesh.", "r²SCAN+rVV10": -0.001}]}, {"quantity": "the built-in voltage, as the top's electron barrier less the bottom's at no displacement field, in V", "methods_and_checks": ["Each is a shorted, periodic stack at 0 K, relaxed in r²SCAN+rVV10 in VASP from one domain, with interfaces that the learned potential PET-MAD proposed. The other methods are single points on that structure. The electrodes are strained onto the film, by amounts and in cells that can differ between members. An alloy is one ordered arrangement. A stack with an electrode of pure Fe, Co or Ni has collinear spin, and any other has no spin, even if it's magnetic. A barrier is the distance from the Fermi level to the film's band edge, extrapolated to its outermost cations along the straight line of the electrostatic potential at its middle's atoms, whose slope is the field. In a polar (001) fluorite that line is fitted with a tail from each face, which falls to 31% a plane, so its field is the one that the middle would have without the faces' distortions. The four built-in voltages that we checked against measurements were a mean of 1.3 V (about 190%) off, and two had the wrong sign. Faces of nearly the same energy can have very different barriers, and the search can miss a lower one. Between HfO₂, Hf₀.₅Zr₀.₅O₂ and ZrO₂ on one electrode, beyond the usual shift between those films, 30% of the barriers differed by over 0.25 eV (14% of their mean), and the worst by 2.5 eV, which can reverse the change on switching. So such a difference may come from the face that was found, and not from the film or electrode."], "members": [{"member": "Mo(110)", "note": "Its cell has 79 Å², with an electrode strained by up to 2%. It has doubts on the k-mesh.", "r²SCAN+rVV10": -0.27, "PBEsol": -0.25, "LDA": -0.25, "RPBE": -0.25, "TASK": -0.26}, {"member": "Ti-ended TiN(111)", "note": "Its cell has 79 Å², with an electrode strained by up to 1%.", "r²SCAN+rVV10": -0.06, "PBEsol": -0.02, "LDA": -0.02, "RPBE": -0.03, "TASK": -0.08}, {"member": "W(110)", "note": "Its cell has 79 Å², with an electrode strained by up to 2%. It has doubts on the k-mesh.", "r²SCAN+rVV10": -0.02, "PBEsol": -0.03, "LDA": -0.01, "RPBE": -0.02, "TASK": 0.0}], "agreement": {"margin": 0.05, "all methods": {"on_each_member's_sign": {"agree": 1, "disagree": 0, "too_close_to_tell": 2}, "on_each_pair's_order": {"agree": 2, "disagree": 0, "too_close_to_tell": 1}}, "PBEsol against r²SCAN+rVV10": {"on_each_member's_sign": {"agree": 1, "disagree": 0, "too_close_to_tell": 2}, "on_each_pair's_order": {"agree": 2, "disagree": 0, "too_close_to_tell": 1}, "mean_difference": 0.0167, "mean_absolute_difference_as_percent_of_the_mean_size": 20.0, "mean_absolute_difference_in_changes_between_members_as_percent_of_their_mean_size": 20.0}, "LDA against r²SCAN+rVV10": {"on_each_member's_sign": {"agree": 1, "disagree": 0, "too_close_to_tell": 2}, "on_each_pair's_order": {"agree": 2, "disagree": 0, "too_close_to_tell": 1}, "mean_difference": 0.0233, "mean_absolute_difference_as_percent_of_the_mean_size": 20.0, "mean_absolute_difference_in_changes_between_members_as_percent_of_their_mean_size": 12.0}, "RPBE against r²SCAN+rVV10": {"on_each_member's_sign": {"agree": 1, "disagree": 0, "too_close_to_tell": 2}, "on_each_pair's_order": {"agree": 2, "disagree": 0, "too_close_to_tell": 1}, "mean_difference": 0.0167, "mean_absolute_difference_as_percent_of_the_mean_size": 14.3, "mean_absolute_difference_in_changes_between_members_as_percent_of_their_mean_size": 12.0}, "TASK against r²SCAN+rVV10": {"on_each_member's_sign": {"agree": 2, "disagree": 0, "too_close_to_tell": 1}, "on_each_pair's_order": {"agree": 2, "disagree": 0, "too_close_to_tell": 1}, "mean_difference": 0.00333, "mean_absolute_difference_as_percent_of_the_mean_size": 14.3, "mean_absolute_difference_in_changes_between_members_as_percent_of_their_mean_size": 16.0}}}, {"quantity": "the energy polarised upwards less downwards, in J/m²", "methods_and_checks": ["Each is a shorted, periodic stack at 0 K, relaxed in r²SCAN+rVV10 in VASP from one domain, with interfaces that the learned potential PET-MAD proposed. The other methods are single points on that structure. The electrodes are strained onto the film, by amounts and in cells that can differ between members. An alloy is one ordered arrangement. A stack with an electrode of pure Fe, Co or Ni has collinear spin, and any other has no spin, even if it's magnetic. These energies have no measured values to be checked against. Faces of nearly the same energy can have very different barriers, and the search can miss a lower one. Between HfO₂, Hf₀.₅Zr₀.₅O₂ and ZrO₂ on one electrode, beyond the usual shift between those films, 30% of the barriers differed by over 0.25 eV (14% of their mean), and the worst by 2.5 eV, which can reverse the change on switching. So such a difference may come from the face that was found, and not from the film or electrode."], "members": [{"member": "Mo(110)", "note": "Its cell has 79 Å², with an electrode strained by up to 2%. It has doubts on the k-mesh.", "r²SCAN+rVV10": -0.01, "PBEsol": -0.04, "LDA": -0.1, "RPBE": 0.12}, {"member": "Ti-ended TiN(111)", "note": "Its cell has 79 Å², with an electrode strained by up to 1%.", "r²SCAN+rVV10": -0.31, "PBEsol": -0.34, "LDA": -0.37, "RPBE": -0.29}, {"member": "W(110)", "note": "Its cell has 79 Å², with an electrode strained by up to 2%. It has doubts on the k-mesh.", "r²SCAN+rVV10": 0.06, "PBEsol": 0.05, "LDA": 0.03, "RPBE": 0.13}], "agreement": {"margin": 0.03, "all methods": {"on_each_member's_sign": {"agree": 1, "disagree": 1, "too_close_to_tell": 1}, "on_each_pair's_order": {"agree": 2, "disagree": 0, "too_close_to_tell": 1}}, "PBEsol against r²SCAN+rVV10": {"on_each_member's_sign": {"agree": 2, "disagree": 0, "too_close_to_tell": 1}, "on_each_pair's_order": {"agree": 3, "disagree": 0}, "mean_difference": -0.0233, "mean_absolute_difference_as_percent_of_the_mean_size": 18.4, "mean_absolute_difference_in_changes_between_members_as_percent_of_their_mean_size": 5.4}, "LDA against r²SCAN+rVV10": {"on_each_member's_sign": {"agree": 1, "disagree": 0, "too_close_to_tell": 2}, "on_each_pair's_order": {"agree": 3, "disagree": 0}, "mean_difference": -0.06, "mean_absolute_difference_as_percent_of_the_mean_size": 47.4, "mean_absolute_difference_in_changes_between_members_as_percent_of_their_mean_size": 16.2}, "RPBE against r²SCAN+rVV10": {"on_each_member's_sign": {"agree": 2, "disagree": 0, "too_close_to_tell": 1}, "on_each_pair's_order": {"agree": 2, "disagree": 0, "too_close_to_tell": 1}, "mean_difference": 0.0733, "mean_absolute_difference_as_percent_of_the_mean_size": 57.9, "mean_absolute_difference_in_changes_between_members_as_percent_of_their_mean_size": 29.7}}}, {"quantity": "the energy of the change, with the film polarised upwards, in eV for each atom or OH added, removed or replaced, against the gases' molecules", "methods_and_checks": ["Each is a shorted, periodic stack at 0 K, relaxed in r²SCAN+rVV10 in VASP from one domain, with interfaces that the learned potential PET-MAD proposed. The other methods are single points on that structure. The electrodes are strained onto the film, by amounts and in cells that can differ between members. An alloy is one ordered arrangement. A stack with an electrode of pure Fe, Co or Ni has collinear spin, and any other has no spin, even if it's magnetic. These energies have no measured values to be checked against. Faces of nearly the same energy can have very different barriers, and the search can miss a lower one. Between HfO₂, Hf₀.₅Zr₀.₅O₂ and ZrO₂ on one electrode, beyond the usual shift between those films, 30% of the barriers differed by over 0.25 eV (14% of their mean), and the worst by 2.5 eV, which can reverse the change on switching. So such a difference may come from the face that was found, and not from the film or electrode."], "members": [{"member": "Mo(110)", "note": "Its cell has 79 Å², with an electrode strained by up to 2%. It has doubts on the k-mesh.", "r²SCAN+rVV10": -4.8, "PBEsol": -4.51, "LDA": -5.2, "RPBE": -3.48}, {"member": "Ti-ended TiN(111)", "note": "Its cell has 79 Å², with an electrode strained by up to 1%.", "r²SCAN+rVV10": -6.62, "PBEsol": -6.22, "LDA": -6.91, "RPBE": -5.32}, {"member": "W(110)", "note": "Its cell has 79 Å², with an electrode strained by up to 2%. It has doubts on the k-mesh.", "r²SCAN+rVV10": -4.62, "PBEsol": -4.35, "LDA": -4.99, "RPBE": -3.42}], "agreement": {"margin": 0.05, "all methods": {"on_each_member's_sign": {"agree": 3, "disagree": 0}, "on_each_pair's_order": {"agree": 3, "disagree": 0}}, "PBEsol against r²SCAN+rVV10": {"on_each_member's_sign": {"agree": 3, "disagree": 0}, "on_each_pair's_order": {"agree": 3, "disagree": 0}, "mean_difference": 0.32, "mean_absolute_difference_as_percent_of_the_mean_size": 6.0, "mean_absolute_difference_in_changes_between_members_as_percent_of_their_mean_size": 6.5}, "LDA against r²SCAN+rVV10": {"on_each_member's_sign": {"agree": 3, "disagree": 0}, "on_each_pair's_order": {"agree": 3, "disagree": 0}, "mean_difference": -0.353, "mean_absolute_difference_as_percent_of_the_mean_size": 6.6, "mean_absolute_difference_in_changes_between_members_as_percent_of_their_mean_size": 5.5}, "RPBE against r²SCAN+rVV10": {"on_each_member's_sign": {"agree": 3, "disagree": 0}, "on_each_pair's_order": {"agree": 3, "disagree": 0}, "mean_difference": 1.27, "mean_absolute_difference_as_percent_of_the_mean_size": 23.8, "mean_absolute_difference_in_changes_between_members_as_percent_of_their_mean_size": 6.0}}}, {"quantity": "the energy of the change, with the film polarised downwards, in eV for each atom or OH added, removed or replaced, against the gases' molecules", "methods_and_checks": ["Each is a shorted, periodic stack at 0 K, relaxed in r²SCAN+rVV10 in VASP from one domain, with interfaces that the learned potential PET-MAD proposed. The other methods are single points on that structure. The electrodes are strained onto the film, by amounts and in cells that can differ between members. An alloy is one ordered arrangement. A stack with an electrode of pure Fe, Co or Ni has collinear spin, and any other has no spin, even if it's magnetic. These energies have no measured values to be checked against. Faces of nearly the same energy can have very different barriers, and the search can miss a lower one. Between HfO₂, Hf₀.₅Zr₀.₅O₂ and ZrO₂ on one electrode, beyond the usual shift between those films, 30% of the barriers differed by over 0.25 eV (14% of their mean), and the worst by 2.5 eV, which can reverse the change on switching. So such a difference may come from the face that was found, and not from the film or electrode."], "members": [{"member": "Mo(110)", "note": "Its cell has 79 Å², with an electrode strained by up to 2%. It has doubts on the k-mesh.", "r²SCAN+rVV10": -4.78, "PBEsol": -4.44, "LDA": -5.03, "RPBE": -3.68}, {"member": "Ti-ended TiN(111)", "note": "Its cell has 79 Å², with an electrode strained by up to 1%.", "r²SCAN+rVV10": -6.12, "PBEsol": -5.67, "LDA": -6.31, "RPBE": -4.85}, {"member": "W(110)", "note": "Its cell has 79 Å², with an electrode strained by up to 2%. It has doubts on the k-mesh.", "r²SCAN+rVV10": -4.72, "PBEsol": -4.43, "LDA": -5.03, "RPBE": -3.63}], "agreement": {"margin": 0.05, "all methods": {"on_each_member's_sign": {"agree": 3, "disagree": 0}, "on_each_pair's_order": {"agree": 2, "disagree": 0, "too_close_to_tell": 1}}, "PBEsol against r²SCAN+rVV10": {"on_each_member's_sign": {"agree": 3, "disagree": 0}, "on_each_pair's_order": {"agree": 2, "disagree": 0, "too_close_to_tell": 1}, "mean_difference": 0.36, "mean_absolute_difference_as_percent_of_the_mean_size": 6.9, "mean_absolute_difference_in_changes_between_members_as_percent_of_their_mean_size": 11.4}, "LDA against r²SCAN+rVV10": {"on_each_member's_sign": {"agree": 3, "disagree": 0}, "on_each_pair's_order": {"agree": 2, "disagree": 0, "too_close_to_tell": 1}, "mean_difference": -0.25, "mean_absolute_difference_as_percent_of_the_mean_size": 4.8, "mean_absolute_difference_in_changes_between_members_as_percent_of_their_mean_size": 8.6}, "RPBE against r²SCAN+rVV10": {"on_each_member's_sign": {"agree": 3, "disagree": 0}, "on_each_pair's_order": {"agree": 2, "disagree": 0, "too_close_to_tell": 1}, "mean_difference": 1.15, "mean_absolute_difference_as_percent_of_the_mean_size": 22.2, "mean_absolute_difference_in_changes_between_members_as_percent_of_their_mean_size": 12.9}}}]}